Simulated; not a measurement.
{"formula": "Nb2Cr4Si5", "space_group": "Ibam", "property": "surface energy and work function", "of": {"face": "(0 1 1)", "termination": "Cr (out of Cr2Si), with CrSi (out of Cr2Si) at 0.59 Å, Nb at 0.94 Å, Si at 1.26 Å, Si at 1.44 Å, Si at 1.61 Å, Nb at 1.94 Å, Cr2Si at 2.31 Å, Cr2Si at 2.88 Å and Nb at 3.25 Å beneath it as cut"}, "method": {"name": "r²SCAN on a slab", "program": "dft"}, "notes": ["The cut isn't flat, but goes round some atoms.", "The cut breaks 22.5 Cr–Si (2.34 to 2.80 Å), 12.9 Nb–Cr (2.92 to 3.18 Å), 9.7 Nb–Si (2.70 to 2.75 Å), 6.4 Cr–Cr (2.44 to 2.99 Å), 6.4 Si–Si (2.35 to 2.73 Å) and 3.2 Nb–Nb (3.04 Å) bonds per nm², for the two new faces together.", "The slab is bare and stoichiometric. A learned potential (PET-OMat) chose its cut and starting positions, from which r²SCAN relaxed it.", "The remaining notes are on the crystal's structure and ground state.", "r²SCAN can give a metal moments that are too large, or that the real one lacks, and can choose the wrong order."], "caution": "Some of these results are doubtful; see the notes after them.", "structure": {"cell": {"a": 7.502, "b": 15.818, "c": 4.86}, "sites": [["Nb", "8j", 0.1211, 0.1423, 0], ["Cr", "8g", 0, 0.3085, 0.25], ["Cr", "8j", 0.2445, 0.4388, 0], ["Si", "4a", 0, 0, 0.25], ["Si", "8j", 0.0786, 0.564, 0], ["Si", "8j", 0.2065, 0.7876, 0]], "relaxed_in": "r²SCAN", "starting_structure": "a calculated one from the Materials Project", "slab": {"atoms": 66, "thickness_A": 13.9, "surface_cell": {"a": 7.5, "b": 9.08, "gamma": 114.3}}}, "values": {"surface_energy_J_per_m2": null, "work_function_eV": null}, "ground_state": {"method": "r²SCAN", "program": "dft", "energy_above_hull_meV_per_atom": 0, "magnetic_order": "antiferromagnetic"}, "notes_on_the_results": {"notes": ["The slab, or the cell that it's set against, may not have kept the crystal's state of spins and orbitals. So its figures are unreliable, and none is given as a value.", "The remaining notes are on the crystal's structure and ground state.", "In its magnetic order, a distortion strains the crystal by up to 0.2% and shifts atoms by up to 0.04 Å, which is averaged out in the structure that is given."], "on_the_method": {"known_error": "None applies, since it gives no value."}}, "run_times": {"this_property": ["The learned potential PET-OMat, first guess at the structure, which DFT may not use (22 atoms): 15 s on 4 vCPUs (Intel Xeon).", "The learned potential PET-OMat, screening and relaxations of candidate slabs, 5 runs: from 83 s (at most 96 atoms, 1 face) to 5.8 min (at most 96 atoms, 12 faces) on 16 vCPUs, summing to 15 min.", "r²SCAN relaxation in a fixed cell, 5 runs (spin-polarised, cell with vacuum): from 6.0 min (66 atoms, 20 k-points, 7 steps) to 25 min (88 atoms, 20 k-points, 12 steps) on 16 vCPUs (AMD EPYC), summing to 59 min.", "r²SCAN relaxation in a fixed cell (44 atoms, 32 k-points, spin-polarised, cell with vacuum, 6 steps): 10 s on one H100 GPU.", "r²SCAN single point, 9 runs (spin-polarised): from 3.1 min (22 atoms, 672 k-points) to 17 min (88 atoms, 48 k-points, cell with vacuum) on 16 vCPUs (AMD EPYC), summing to 66 min.", "r²SCAN single point, 2 runs (spin-polarised): 13 s (22 atoms, 720 k-points) and 21 s (44 atoms, 432 k-points) on one H100 GPU.", "Together these used 37 vCPU-hours and 45 s of an H100.", "These runs were for 6 cuts of its faces together."]}}